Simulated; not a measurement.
{"what": "the F 1s, Ti 2p, Zr 3d and O 1s XPS lines at a defect", "defect": "F in place of O", "place": "1.3 Å from the electrode's outer plane at interface 2", "stack": "orthorhombic Hf₀.₅Zr₀.₅O₂ between TiN(111) electrodes with 5.6 more O per nm²", "series": ["XPS lines: F in place of O, in a stack of orthorhombic Hf₀.₅Zr₀.₅O₂ between TiN(111) electrodes with 5.6 more O per nm², by its depth", "XPS lines: Impurities in place of O at interface 2, in a stack of orthorhombic Hf₀.₅Zr₀.₅O₂ between TiN(111) electrodes with 5.6 more O per nm², by the element", "XPS lines: F in place of O at the interface, for orthorhombic Hf₀.₅Zr₀.₅O₂ between electrodes, by the electrode"], "model": "The clean cell has 374 atoms and an area of 160 Å², with sides of 15.2 and 10.5 Å. It repeats the electrode and the oxide with no vacuum, so it's a shorted capacitor with two interfaces, whose outer planes of metal are 18.1 Å apart. The electrode is 7 atomic planes of rock-salt TiN(111), ending in Ti. It's strained by +1.6% and +1.3% in the plane, to fit the oxide, which has r²SCAN's lattice. The oxide has 9 O atoms beyond its formula for each interface. Its interior is polarised across the layers, from interface 2 towards interface 1, and its planes of Hf and Zr alternate. From interface 1 to 2, its planes of 12 cations have 20, 24, 25, 24, 24, 24 and 21 O atoms before, between and after them. The oxide's first layer at interface 1 is polarised the other way, which makes a head-to-head wall about 5 Å in, with an extra O atom. The learned potential PET-MAD annealed its faces from 2200 K, with springs that kept the electrode whole and the layers from mixing. r²SCAN took the lowest of 3 such stacks, tried 14 local disturbances on it (none of the last round lowered it by over 0.06 eV), and relaxed its atoms and period. It is one model, and a real interface has many structures. The Zr atoms at the head-to-head wall can trap electrons, which then count in the charge state of a defect beside them.", "method": "XPS binding energies by ΔSCF in VASP 6.6.1, with plane waves to 420 eV and PAW potentials, in the meta-GGA r²SCAN, the meta-GGA LAK and the GGA PBEsol, each self-consistent. A binding energy is the total energy with one core electron taken from one atom, less the ground state's, with the atoms held. The valence electrons relax about the hole. The hole is spherical and has no spin, and the other core electrons are frozen, so there are no multiplets, spin–orbit splittings, satellites or widths. The structures were relaxed beforehand in our DFT code's r²SCAN. The runs have the one k-point (¼, ¼, 0), 0.2 eV of Gaussian smearing and no spin. The electron goes to the Fermi level, so the cell stays neutral. The hole's periodic images are removed by this study's own model of a Gaussian charge between grounded plates, with the oxide's calculated optical permittivity. The metal's electrons screen the hole, partly on its own atom, whose gain is counted in the bands within about 1 eV of the Fermi level. Holes are made only in the metal and within about 5.5 Å of it, since in so small a cell a further one and its images can pull the oxide's conduction band down to the Fermi level. The defect has the lowest form that a search found near its site, from starts that were built by rule or proposed by learned potentials. It's named as it was built, and its bonds show what it became. Only a few of the added and near atoms have a hole. Most near ones were picked for a bond to an added atom or for the largest change of their potential in our DFT code, so they aren't typical. The Fermi level sets its charge. Its own images are removed by that model too, with the static permittivity and a charge that is fitted to the far atoms' levels. The PAW files are F, Hf_sv_GW, N, O, Ti_sv and Zr_sv. Where mixing didn't settle, a run went on by direct minimisation, and any error from FEXCP is that first try's.", "known_errors": "Against measurements, this study's HSE06 values (r²SCAN's at metals) were off on average by 0.32 eV (28.4%) in 55 shifts of atoms at interfaces or defects (with the right sign in 50 of the 51 of 0.3 eV or more), 0.33 eV (12.1%) in 16 shifts between layers (with the right sign in 16 of the 16 of 0.3 eV or more) and 0.42 eV (42% of a typical shift of 1 eV) in 38 lines counted from another element's or from a metal's Fermi level. Our marks are 25% with nine right signs in ten for each of the first two groups, and 0.5 eV for the third. By those, the first misses. Without GeO₂'s values, whose miss led us to change Ge's PAW file, the first group was 0.29 eV (26.6%) off, and the first misses. 49 more measured values have no calculated one. A measured peak's assignment to a bonding is itself often inferred, and some were measured on another shell, as Ga's and Ge's 3d. Of the shifts in the first two groups, O's 12 were 0.50 eV (32.1%) off. As a test of the frozen core, HSE06's shifts between gas molecules were set against all-electron ΔSCF in PySCF: F 1s was, on average over 9 shifts, 0.05 eV (3%) off, mostly too large; Ti 2p was, in one shift, 0.29 eV (7%) too large; Zr 3d was, in one shift, 0.09 eV (4%) too large; O 1s was, on average over 15 shifts, 0.02 eV (1%) off. The oxide's binding energies include this model's interface dipole, and are probably too high: against 18 measurements, such stacks' barriers for electrons in our DFT code's HSE06 were 0.8 eV off on average (25%) with oxidised interfaces and 1.3 eV (42%) with stoichiometric ones, mostly too low. In r²SCAN, in two stacks on Ru, a 4 × 4 mesh of k-points lowered the metal's line by 0.12 to 0.13 eV, which can be most of a metal atom's shift, and six of the oxide's by up to 0.06 eV (6% of a shift of 1 eV). In four stacks, twice the area moved eight of the oxide's lines by −0.07 to +0.12 eV. It raised most those whose hole draws part of an electron into the oxide, as happens where the barrier is low. ", "notes": ["The oxide's first layer at interface 1 is polarised the other way, which makes a head-to-head wall about 5 Å in, with an extra O atom. The Zr atoms at the head-to-head wall can trap electrons, which then count in the charge state of a defect beside them.", "No value is given where the hole and its periodic images pull an empty level of the oxide down to the Fermi level, and so draw electrons from the metal, which sudden photoemission need not do. That is so in r²SCAN, LAK and PBEsol for Zr199 in the clean stack, Zr193 in the clean stack, Zr194 in the clean stack, O186 in the clean stack and O174 in the clean stack, and in r²SCAN for Zr339 in the clean stack, and in r²SCAN and LAK for Zr339 with the defect.", "A hole within 3.5 Å of the metal can take much of an electron from it. Its value is then that of this well-screened state, which lies up to about 1 eV under the poorly screened one, may hold only part of the line's intensity, and doesn't count in a mean line. That is so in LAK and PBEsol for Zr339 in the clean stack, and in PBEsol for Zr339 with the defect."], "conventions": "A shift is positive where the binding energy is higher, and counts from a layer's mean line in the clean stack: Ti 2p from that of the electrode and Zr 3d and O 1s from that of the orthorhombic Hf₀.₅Zr₀.₅O₂. A mean line is that of the layer's regular inner atoms, with their mean initial state and the mean screening of up to three of them. In the oxide they are those 3 to 5.5 Å from the metal, which screens them more than it would a thick film, and so unevenly that this zero is uncertain by a few tenths of an eV. A shift's initial-state part is that of the core's Kohn–Sham level in the ground state, and its final-state part is the rest, which comes from how the hole is screened. Each binding energy is calculated as a difference from the same line in a gas, and put on an absolute scale by the measured F 1s at 694.23 eV in HF (as given in Huang, J. Chem. Theory Comput., 20, 7990, 2024), Ti 2p₃/₂ at 465.4 eV in TiCl₄ (as given in Kahk, Faraday Discuss., 236, 364, 2022) and O 1s at 539.9 eV in H₂O (as given in Huang, J. Chem. Theory Comput., 20, 7990, 2024). A shift uses no measured value. Bader charges are our DFT code's, in r²SCAN, without the hole. Atoms keep their numbers in the clean stack. A depth counts from the plane that divides two layers, which an interface's own atoms can lie on either side of. Added atoms follow the last. A change is an atom's binding energy with the defect, less its own in the clean stack. Places in Å count from the defect's centre, with z across the layers.", "mean_lines_of_the_clean_stack": [{"line": "Ti 2p", "layer": "electrode", "inner_atoms": 40, "of_which_a_hole_counts_in_the_mean": 1, "shift_eV": "the zero", "Ti 2p₃/₂ binding energy from the Fermi level, eV": {"r²SCAN": 455.15, "LAK": 455.02, "PBEsol": 455.59}, "standard_deviation_of_their_initial_state_shifts_in_PBEsol_eV": 0.03}, {"line": "Zr 3d", "layer": "orthorhombic Hf₀.₅Zr₀.₅O₂", "inner_atoms": 12, "of_which_a_hole_counts_in_the_mean": 0, "shift_eV": "the zero", "standard_deviation_of_their_initial_state_shifts_in_PBEsol_eV": 0.15}, {"line": "O 1s", "layer": "orthorhombic Hf₀.₅Zr₀.₅O₂", "inner_atoms": 49, "of_which_a_hole_counts_in_the_mean": 1, "shift_eV": "the zero", "O 1s binding energy from the Fermi level, eV": {"r²SCAN": 531.78, "LAK": 531.75, "PBEsol": 531.77}, "standard_deviation_of_their_initial_state_shifts_in_PBEsol_eV": 0.37, "part of the line that is screening by the other layers, in the continuum model, eV": -0.31}], "the_same_atoms_in_the_clean_stack": [{"atom": "Ti11", "place": "in the electrode's outer plane at interface 2", "bonds_angstrom": {"N29": 2.07, "N33": 2.077, "N28": 2.086, "O369": 2.176, "O355": 2.178, "O351": 2.257}, "bader_charge": 1.81, "Ti 2p shift, eV": {"r²SCAN": -0.08, "LAK": -0.1, "PBEsol": -0.04}, "parts_of_PBEsol's_shift_eV": {"initial_state": 0.2, "final_state": -0.24}, "Ti 2p₃/₂ binding energy from the Fermi level, eV": {"r²SCAN": 455.07, "LAK": 454.92, "PBEsol": 455.55}}, {"atom": "Zr339", "place": "2.8 Å into the orthorhombic Hf₀.₅Zr₀.₅O₂ from the electrode's outer plane at interface 2", "bonds_angstrom": {"O325": 2.063, "O328": 2.116, "O351": 2.124, "O320": 2.127, "O356": 2.214, "O366": 2.315, "O316": 2.345}, "bader_charge": 2.66, "Zr 3d binding energy from the Fermi level, less that of gaseous ZrF₄ from the vacuum, eV": {"LAK": -8.84, "PBEsol": -8.82}}, {"atom": "O356", "place": "1.4 Å outside the electrode's outer plane at interface 2", "bonds_angstrom": {"Ti9": 2.087, "Zr339": 2.214, "Zr344": 2.28, "Ti13": 2.336, "Ti12": 2.405}, "bader_charge": -1.41, "O 1s shift, eV": {"r²SCAN": -0.46, "LAK": -0.45, "PBEsol": -0.42}, "parts_of_PBEsol's_shift_eV": {"initial_state": 0.11, "final_state": -0.53}, "O 1s binding energy from the Fermi level, eV": {"r²SCAN": 531.32, "LAK": 531.3, "PBEsol": 531.35}}], "with_the_defect": [{"place": "1.3 Å outside the electrode's outer plane at interface 2", "new_bonds_angstrom": {"Ti8–F375": 2.27, "Ti11–F375": 2.42, "Ti12–F375": 2.26, "Zr339–F375": 2.24}, "atoms_with_a_hole": [{"atom": "F375", "which": "added", "place": "1.3 Å outside the electrode's outer plane at interface 2", "bonds_angstrom": {"Zr339": 2.244, "Ti12": 2.256, "Ti8": 2.268, "Ti11": 2.42}, "bader_charge": -0.86, "F 1s binding energy from the Fermi level, eV": {"r²SCAN": 686.89, "LAK": 687.07, "PBEsol": 686.56}}, {"atom": "Ti11", "which": "bonded to the added F", "place": "in the electrode's outer plane at interface 2", "bonds_angstrom": {"N28": 1.993, "N29": 2.083, "N33": 2.087, "O355": 2.15, "O369": 2.154, "F375": 2.42}, "bader_charge": 1.75, "Ti 2p shift, eV": {"r²SCAN": -0.3, "LAK": -0.33, "PBEsol": -0.26}, "parts_of_PBEsol's_shift_eV": {"initial_state": -0.06, "final_state": -0.2}, "Ti 2p₃/₂ binding energy from the Fermi level, eV": {"r²SCAN": 454.85, "LAK": 454.69, "PBEsol": 455.34}, "change_eV": {"r²SCAN": -0.22, "LAK": -0.23, "PBEsol": -0.21}, "parts_of_PBEsol's_change_eV": {"initial_state": -0.26, "final_state": 0.05}}, {"atom": "Zr339", "which": "bonded to the added F", "place": "2.9 Å into the orthorhombic Hf₀.₅Zr₀.₅O₂ from the electrode's outer plane at interface 2", "bonds_angstrom": {"O328": 2.036, "O325": 2.057, "O320": 2.078, "O356": 2.171, "F375": 2.244, "O366": 2.28, "O316": 2.341}, "bader_charge": 2.67, "Zr 3d binding energy from the Fermi level, less that of gaseous ZrF₄ from the vacuum, eV": {"PBEsol": -8.75}, "change_eV": {"PBEsol": 0.07}, "parts_of_PBEsol's_change_eV": {"initial_state": 0.2, "final_state": -0.13}}, {"atom": "O356", "which": "2.9 Å from the defect's centre", "place": "1.5 Å outside the electrode's outer plane at interface 2", "bonds_angstrom": {"Ti9": 2.103, "Zr339": 2.171, "Zr344": 2.321, "Ti13": 2.388, "Ti12": 2.395}, "bader_charge": -1.41, "O 1s shift, eV": {"r²SCAN": -0.33, "LAK": -0.32, "PBEsol": -0.3}, "parts_of_PBEsol's_shift_eV": {"initial_state": 0.21, "final_state": -0.51}, "O 1s binding energy from the Fermi level, eV": {"r²SCAN": 531.45, "LAK": 531.43, "PBEsol": 531.47}, "change_eV": {"r²SCAN": 0.13, "LAK": 0.12, "PBEsol": 0.12}, "parts_of_PBEsol's_change_eV": {"initial_state": 0.1, "final_state": 0.02}}], "near_atoms_angstrom": {"F375": [0.0, 0.0, 0.0], "Zr339": [-0.04, 1.63, -1.55], "Ti12": [1.6, 0.79, 1.38], "Ti8": [-1.6, 0.84, 1.37], "Ti11": [0.01, -1.99, 1.38], "O316": [1.03, -0.15, -2.64], "O325": [-1.6, 0.51, -2.29], "N30": [0.01, 1.63, 2.41], "O356": [1.28, 2.62, -0.14], "O366": [-1.49, 2.51, -0.02], "O368": [2.91, -0.32, 0.14], "O373": [-2.97, -0.2, 0.13], "N29": [-1.48, -0.99, 2.42], "N33": [1.51, -0.99, 2.44], "O355": [1.44, -2.68, -0.08], "O369": [-1.48, -2.75, 0.02], "Zr342": [2.49, -1.23, -1.62]}, "PBEsol's initial-state changes of the near atoms' lines, with no hole, eV": {"Zr339 3d": 0.2, "Ti12 2p": -0.16, "Ti8 2p": -0.2, "Ti11 2p": -0.26, "O316 1s": 0.05, "O325 1s": 0.05, "N30 1s": 0.03, "O356 1s": 0.1, "O366 1s": 0.1, "O368 1s": 0.05, "O373 1s": 0.07, "N29 1s": -0.03, "N33 1s": -0.02, "O355 1s": 0.05, "O369 1s": 0.05, "Zr342 3d": 0.01}}], "agreement_of_the_functionals_on_the_changes": {"margin": 0.1, "all methods": {"on_each_atom's_sign": {"agree": 2, "disagree": 0}, "on_each_pair's_order": {"agree": 1, "disagree": 0}}, "r²SCAN against PBEsol": {"on_each_atom's_sign": {"agree": 2, "disagree": 0}, "on_each_pair's_order": {"agree": 1, "disagree": 0}, "mean_difference": 0.0, "mean_absolute_difference_as_percent_of_the_mean_size": 6.1, "mean_absolute_difference_in_changes_between_atoms_as_percent_of_their_mean_size": 6.1}, "LAK against PBEsol": {"on_each_atom's_sign": {"agree": 2, "disagree": 0}, "on_each_pair's_order": {"agree": 1, "disagree": 0}, "mean_difference": -0.01, "mean_absolute_difference_as_percent_of_the_mean_size": 6.1, "mean_absolute_difference_in_changes_between_atoms_as_percent_of_their_mean_size": 6.1}}, "median minutes for one hole on 32 CPUs, with each functional starting from the last one's orbitals": {"PBEsol": 24.1, "r²SCAN": 23.3, "LAK": 20.7}, "run_times": ["single points of the ground state in VASP, in PBEsol, then r²SCAN, then LAK, 2 runs (374 atoms): 4,543 to 5,590 s each on 32 vCPUs (AMD EPYC).", "single points with a core hole in VASP, in PBEsol, then r²SCAN, then LAK, 14 runs (374 atoms): 2,555 to 10,112 s each on 32 vCPUs (AMD EPYC, Intel Xeon)."]}